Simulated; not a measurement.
{"series": "On GaF₃(01-12) with one added GaF₃ unit, one Ga atom takes one CH₃ after another", "what_changes": "their number", "about": "These values are gathered from the members' own records, and the series may have further members that aren't given here. A pair of members is compared in the methods that have both. The methods disagree on it if two put it in opposite orders, each by more than any stated margin, and it's otherwise too close to tell if one is within that margin. Signs are counted likewise. A percentage is null where the mean size is within the margin. Agreement between methods doesn't show that they're right.", "quantities": [{"quantity": "the energy to take up the last ligand from its acid, in eV", "methods_and_checks": ["A model of a step in thermal atomic layer etching. Materials and reagents are varied systematically, so this pair needn't be a known or workable etch. Each value is the energy of its equation's right side less the left, so a large positive one is a very unfavourable step. What isn't in square brackets is a gas. Each gas is the one written molecule, though some would condense or form dimers, as those of Al and Ga do strongly. Plane-wave PAW DFT, with no zero-point terms. Learned potentials proposed the structures, r²SCAN+rVV10 converged them, and any other method is a single point on those. RPBE has no dispersion term, so can put a state that dispersion binds, as it does a large adsorbed molecule, far too high. This sort missed our check against the temperatures at which chlorosilanes and TiCl₄ begin to etch fluoride powders, which tests only an order. Over 17 cases, the energy of an atom's whole removal from one flat face in r²SCAN+rVV10 put 28 of 38 like pairs (74%) in the measured order, where the mark was 75% and chance gives 50%. Those cases rest on seven slabs, and no other ligand or sort of surface was tested. With two or more ligands on the atom, one search alone can miss a far lower form. "], "members": [{"member": "1", "note": "[surface] + CH₄ → [Ga with 1 CH₃] + HF.", "r²SCAN+rVV10": 0.56, "HSE06-D3(BJ)": 0.4, "rev-vdW-DF2": 0.36, "ωB97M-V": 0.45}, {"member": "2", "note": "[Ga with 1 CH₃] + CH₄ → [Ga with 2 CH₃] + HF.", "r²SCAN+rVV10": 1.34, "HSE06-D3(BJ)": 0.99, "rev-vdW-DF2": 0.98, "RPBE": 0.7, "ωB97M-V": 1.19}, {"member": "3", "note": "[Ga with 2 CH₃] + CH₄ → [Ga with 3 CH₃] + HF. With 3 CH₃, the Ga atom has moved 2.1 Å from its site, and is already partly removed. With 3 CH₃, a ligand is mainly bonded to a neighbouring Ga atom. By a learned potential, the surface with 3 CH₃ on its Ga atom and 3 F fewer is metastable by about 2.0 eV.", "r²SCAN+rVV10": 2.03, "HSE06-D3(BJ)": 1.87, "rev-vdW-DF2": 1.79, "RPBE": 1.93, "ωB97M-V": 1.94}]}, {"quantity": "the energy for the atom to leave with its ligands, in eV", "methods_and_checks": ["A model of a step in thermal atomic layer etching. Materials and reagents are varied systematically, so this pair needn't be a known or workable etch. Each value is the energy of its equation's right side less the left, so a large positive one is a very unfavourable step. What isn't in square brackets is a gas. Each gas is the one written molecule, though some would condense or form dimers, as those of Al and Ga do strongly. Plane-wave PAW DFT, with no zero-point terms. Learned potentials proposed the structures, r²SCAN+rVV10 converged them, and any other method is a single point on those. RPBE has no dispersion term, so can put a state that dispersion binds, as it does a large adsorbed molecule, far too high. This sort missed our check against the temperatures at which chlorosilanes and TiCl₄ begin to etch fluoride powders, which tests only an order. Over 17 cases, the energy of an atom's whole removal from one flat face in r²SCAN+rVV10 put 28 of 38 like pairs (74%) in the measured order, where the mark was 75% and chance gives 50%. Those cases rest on seven slabs, and no other ligand or sort of surface was tested. With two or more ligands on the atom, one search alone can miss a far lower form. "], "members": [{"member": "1", "note": "[Ga with 1 CH₃] → [vacancy] + GaF₂(CH₃).", "r²SCAN+rVV10": 3.0, "HSE06-D3(BJ)": 2.54, "rev-vdW-DF2": 2.26, "RPBE": 1.08, "ωB97M-V": 2.84}, {"member": "2", "note": "[Ga with 2 CH₃] → [vacancy] + GaF(CH₃)₂.", "r²SCAN+rVV10": 2.73, "HSE06-D3(BJ)": 2.51, "rev-vdW-DF2": 2.29, "RPBE": 1.39, "ωB97M-V": 2.65}, {"member": "3", "note": "[Ga with 3 CH₃] → [vacancy] + Ga(CH₃)₃. With 3 CH₃, the Ga atom has moved 2.1 Å from its site, and is already partly removed. With 3 CH₃, a ligand is mainly bonded to a neighbouring Ga atom. By a learned potential, the surface with 3 CH₃ on its Ga atom and 3 F fewer is metastable by about 2.0 eV.", "r²SCAN+rVV10": 2.11, "HSE06-D3(BJ)": 1.92, "rev-vdW-DF2": 1.86, "RPBE": 0.82, "ωB97M-V": 2.03}], "agreement": {"margin": 0.03, "all methods but RPBE": {"on_each_member's_sign": {"agree": 3, "disagree": 0}, "on_each_pair's_order": {"agree": 2, "disagree": 0, "too_close_to_tell": 1}}, "all methods": {"on_each_member's_sign": {"agree": 3, "disagree": 0}, "on_each_pair's_order": {"agree": 2, "disagree": 1}}, "HSE06-D3(BJ) against r²SCAN+rVV10": {"on_each_member's_sign": {"agree": 3, "disagree": 0}, "on_each_pair's_order": {"agree": 2, "disagree": 0, "too_close_to_tell": 1}, "mean_difference": -0.29, "mean_absolute_difference_as_percent_of_the_mean_size": 11.1, "mean_absolute_difference_in_changes_between_members_as_percent_of_their_mean_size": 30.3}, "rev-vdW-DF2 against r²SCAN+rVV10": {"on_each_member's_sign": {"agree": 3, "disagree": 0}, "on_each_pair's_order": {"agree": 2, "disagree": 0, "too_close_to_tell": 1}, "mean_difference": -0.477, "mean_absolute_difference_as_percent_of_the_mean_size": 18.2, "mean_absolute_difference_in_changes_between_members_as_percent_of_their_mean_size": 55.1}, "ωB97M-V against r²SCAN+rVV10": {"on_each_member's_sign": {"agree": 3, "disagree": 0}, "on_each_pair's_order": {"agree": 3, "disagree": 0}, "mean_difference": -0.107, "mean_absolute_difference_as_percent_of_the_mean_size": 4.1, "mean_absolute_difference_in_changes_between_members_as_percent_of_their_mean_size": 9.0}, "RPBE against r²SCAN+rVV10": {"on_each_member's_sign": {"agree": 3, "disagree": 0}, "on_each_pair's_order": {"agree": 2, "disagree": 1}, "mean_difference": -1.52, "mean_absolute_difference_as_percent_of_the_mean_size": 58.0, "mean_absolute_difference_in_changes_between_members_as_percent_of_their_mean_size": 70.8}}}, {"quantity": "the energy of the whole removal from this site, in eV", "methods_and_checks": ["A model of a step in thermal atomic layer etching. Materials and reagents are varied systematically, so this pair needn't be a known or workable etch. Each value is the energy of its equation's right side less the left, so a large positive one is a very unfavourable step. What isn't in square brackets is a gas. Each gas is the one written molecule, though some would condense or form dimers, as those of Al and Ga do strongly. Plane-wave PAW DFT, with no zero-point terms. Learned potentials proposed the structures, r²SCAN+rVV10 converged them, and any other method is a single point on those. RPBE has no dispersion term, so can put a state that dispersion binds, as it does a large adsorbed molecule, far too high. This sort missed our check against the temperatures at which chlorosilanes and TiCl₄ begin to etch fluoride powders, which tests only an order. Over 17 cases, the energy of an atom's whole removal from one flat face in r²SCAN+rVV10 put 28 of 38 like pairs (74%) in the measured order, where the mark was 75% and chance gives 50%. Those cases rest on seven slabs, and no other ligand or sort of surface was tested. With two or more ligands on the atom, one search alone can miss a far lower form. "], "members": [{"member": "1", "note": "[surface] + CH₄ → [vacancy] + GaF₂(CH₃) + HF.", "r²SCAN+rVV10": 3.55, "HSE06-D3(BJ)": 2.94, "rev-vdW-DF2": 2.62, "RPBE": 1.44, "ωB97M-V": 3.28}, {"member": "2", "note": "[surface] + 2 CH₄ → [vacancy] + GaF(CH₃)₂ + 2 HF.", "r²SCAN+rVV10": 4.62, "HSE06-D3(BJ)": 3.9, "rev-vdW-DF2": 3.64, "RPBE": 2.46, "ωB97M-V": 4.28}, {"member": "3", "note": "[surface] + 3 CH₄ → [vacancy] + Ga(CH₃)₃ + 3 HF.", "r²SCAN+rVV10": 6.03, "HSE06-D3(BJ)": 5.18, "rev-vdW-DF2": 5.0, "RPBE": 3.81, "ωB97M-V": 5.61}], "agreement": {"margin": 0.03, "all methods but RPBE": {"on_each_member's_sign": {"agree": 3, "disagree": 0}, "on_each_pair's_order": {"agree": 3, "disagree": 0}}, "all methods": {"on_each_member's_sign": {"agree": 3, "disagree": 0}, "on_each_pair's_order": {"agree": 3, "disagree": 0}}, "HSE06-D3(BJ) against r²SCAN+rVV10": {"on_each_member's_sign": {"agree": 3, "disagree": 0}, "on_each_pair's_order": {"agree": 3, "disagree": 0}, "mean_difference": -0.727, "mean_absolute_difference_as_percent_of_the_mean_size": 15.4, "mean_absolute_difference_in_changes_between_members_as_percent_of_their_mean_size": 9.7}, "rev-vdW-DF2 against r²SCAN+rVV10": {"on_each_member's_sign": {"agree": 3, "disagree": 0}, "on_each_pair's_order": {"agree": 3, "disagree": 0}, "mean_difference": -0.98, "mean_absolute_difference_as_percent_of_the_mean_size": 20.7, "mean_absolute_difference_in_changes_between_members_as_percent_of_their_mean_size": 4.0}, "ωB97M-V against r²SCAN+rVV10": {"on_each_member's_sign": {"agree": 3, "disagree": 0}, "on_each_pair's_order": {"agree": 3, "disagree": 0}, "mean_difference": -0.343, "mean_absolute_difference_as_percent_of_the_mean_size": 7.3, "mean_absolute_difference_in_changes_between_members_as_percent_of_their_mean_size": 6.0}, "RPBE against r²SCAN+rVV10": {"on_each_member's_sign": {"agree": 3, "disagree": 0}, "on_each_pair's_order": {"agree": 3, "disagree": 0}, "mean_difference": -2.16, "mean_absolute_difference_as_percent_of_the_mean_size": 45.7, "mean_absolute_difference_in_changes_between_members_as_percent_of_their_mean_size": 4.4}}}, {"quantity": "the energy of the whole removal from the bulk crystal, in eV", "methods_and_checks": ["A model of a step in thermal atomic layer etching. Materials and reagents are varied systematically, so this pair needn't be a known or workable etch. Each value is the energy of its equation's right side less the left, so a large positive one is a very unfavourable step. What isn't in square brackets is a gas. Each gas is the one written molecule, though some would condense or form dimers, as those of Al and Ga do strongly. Plane-wave PAW DFT, with no zero-point terms. Learned potentials proposed the structures, r²SCAN+rVV10 converged them, and any other method is a single point on those. RPBE has no dispersion term, so can put a state that dispersion binds, as it does a large adsorbed molecule, far too high. This sort missed our check against the temperatures at which chlorosilanes and TiCl₄ begin to etch fluoride powders, which tests only an order. Over 17 cases, the energy of an atom's whole removal from one flat face in r²SCAN+rVV10 put 28 of 38 like pairs (74%) in the measured order, where the mark was 75% and chance gives 50%. Those cases rest on seven slabs, and no other ligand or sort of surface was tested. With two or more ligands on the atom, one search alone can miss a far lower form. "], "members": [{"member": "1", "note": "[Ga's share of the crystal] + CH₄ → GaF₂(CH₃) + HF.", "r²SCAN+rVV10": 3.48, "HSE06-D3(BJ)": 2.98, "rev-vdW-DF2": 2.68, "RPBE": 1.63, "ωB97M-V": 3.23}, {"member": "2", "note": "[Ga's share of the crystal] + 2 CH₄ → GaF(CH₃)₂ + 2 HF.", "r²SCAN+rVV10": 4.55, "HSE06-D3(BJ)": 3.95, "rev-vdW-DF2": 3.69, "RPBE": 2.65, "ωB97M-V": 4.24}, {"member": "3", "note": "[Ga's share of the crystal] + 3 CH₄ → Ga(CH₃)₃ + 3 HF.", "r²SCAN+rVV10": 5.96, "HSE06-D3(BJ)": 5.22, "rev-vdW-DF2": 5.06, "RPBE": 4.01, "ωB97M-V": 5.56}], "agreement": {"margin": 0.03, "all methods but RPBE": {"on_each_member's_sign": {"agree": 3, "disagree": 0}, "on_each_pair's_order": {"agree": 3, "disagree": 0}}, "all methods": {"on_each_member's_sign": {"agree": 3, "disagree": 0}, "on_each_pair's_order": {"agree": 3, "disagree": 0}}, "HSE06-D3(BJ) against r²SCAN+rVV10": {"on_each_member's_sign": {"agree": 3, "disagree": 0}, "on_each_pair's_order": {"agree": 3, "disagree": 0}, "mean_difference": -0.613, "mean_absolute_difference_as_percent_of_the_mean_size": 13.2, "mean_absolute_difference_in_changes_between_members_as_percent_of_their_mean_size": 9.7}, "rev-vdW-DF2 against r²SCAN+rVV10": {"on_each_member's_sign": {"agree": 3, "disagree": 0}, "on_each_pair's_order": {"agree": 3, "disagree": 0}, "mean_difference": -0.853, "mean_absolute_difference_as_percent_of_the_mean_size": 18.3, "mean_absolute_difference_in_changes_between_members_as_percent_of_their_mean_size": 4.0}, "ωB97M-V against r²SCAN+rVV10": {"on_each_member's_sign": {"agree": 3, "disagree": 0}, "on_each_pair's_order": {"agree": 3, "disagree": 0}, "mean_difference": -0.32, "mean_absolute_difference_as_percent_of_the_mean_size": 6.9, "mean_absolute_difference_in_changes_between_members_as_percent_of_their_mean_size": 6.0}, "RPBE against r²SCAN+rVV10": {"on_each_member's_sign": {"agree": 3, "disagree": 0}, "on_each_pair's_order": {"agree": 3, "disagree": 0}, "mean_difference": -1.9, "mean_absolute_difference_as_percent_of_the_mean_size": 40.7, "mean_absolute_difference_in_changes_between_members_as_percent_of_their_mean_size": 4.0}}}, {"quantity": "the energy to take up the last ligand from another reagent, in eV", "methods_and_checks": ["A model of a step in thermal atomic layer etching. Materials and reagents are varied systematically, so this pair needn't be a known or workable etch. Each value is the energy of its equation's right side less the left, so a large positive one is a very unfavourable step. What isn't in square brackets is a gas. Each gas is the one written molecule, though some would condense or form dimers, as those of Al and Ga do strongly. Plane-wave PAW DFT, with no zero-point terms. Learned potentials proposed the structures, r²SCAN+rVV10 converged them, and any other method is a single point on those. RPBE has no dispersion term, so can put a state that dispersion binds, as it does a large adsorbed molecule, far too high. This sort missed our check against the temperatures at which chlorosilanes and TiCl₄ begin to etch fluoride powders, which tests only an order. Over 17 cases, the energy of an atom's whole removal from one flat face in r²SCAN+rVV10 put 28 of 38 like pairs (74%) in the measured order, where the mark was 75% and chance gives 50%. Those cases rest on seven slabs, and no other ligand or sort of surface was tested. With two or more ligands on the atom, one search alone can miss a far lower form. "], "members": [{"member": "1", "note": "[surface] + Al(CH₃)₃ → [Ga with 1 CH₃] + AlF(CH₃)₂.", "r²SCAN+rVV10": -1.61, "HSE06-D3(BJ)": -1.64, "rev-vdW-DF2": -1.74, "RPBE": -1.69, "ωB97M-V": -1.67}, {"member": "2", "note": "[Ga with 1 CH₃] + Al(CH₃)₃ → [Ga with 2 CH₃] + AlF(CH₃)₂.", "r²SCAN+rVV10": -0.83, "HSE06-D3(BJ)": -1.05, "rev-vdW-DF2": -1.13, "RPBE": -1.36, "ωB97M-V": -0.92}, {"member": "3", "note": "[Ga with 2 CH₃] + Al(CH₃)₃ → [Ga with 3 CH₃] + AlF(CH₃)₂. With 3 CH₃, the Ga atom has moved 2.1 Å from its site, and is already partly removed. With 3 CH₃, a ligand is mainly bonded to a neighbouring Ga atom. By a learned potential, the surface with 3 CH₃ on its Ga atom and 3 F fewer is metastable by about 2.0 eV.", "r²SCAN+rVV10": -0.14, "HSE06-D3(BJ)": -0.17, "rev-vdW-DF2": -0.31, "RPBE": -0.13, "ωB97M-V": -0.17}], "agreement": {"margin": 0.03, "all methods but RPBE": {"on_each_member's_sign": {"agree": 3, "disagree": 0}, "on_each_pair's_order": {"agree": 3, "disagree": 0}}, "all methods": {"on_each_member's_sign": {"agree": 3, "disagree": 0}, "on_each_pair's_order": {"agree": 3, "disagree": 0}}, "HSE06-D3(BJ) against r²SCAN+rVV10": {"on_each_member's_sign": {"agree": 3, "disagree": 0}, "on_each_pair's_order": {"agree": 3, "disagree": 0}, "mean_difference": -0.0933, "mean_absolute_difference_as_percent_of_the_mean_size": 10.9, "mean_absolute_difference_in_changes_between_members_as_percent_of_their_mean_size": 12.9}, "rev-vdW-DF2 against r²SCAN+rVV10": {"on_each_member's_sign": {"agree": 3, "disagree": 0}, "on_each_pair's_order": {"agree": 3, "disagree": 0}, "mean_difference": -0.2, "mean_absolute_difference_as_percent_of_the_mean_size": 23.3, "mean_absolute_difference_in_changes_between_members_as_percent_of_their_mean_size": 11.6}, "ωB97M-V against r²SCAN+rVV10": {"on_each_member's_sign": {"agree": 3, "disagree": 0}, "on_each_pair's_order": {"agree": 3, "disagree": 0}, "mean_difference": -0.06, "mean_absolute_difference_as_percent_of_the_mean_size": 7.0, "mean_absolute_difference_in_changes_between_members_as_percent_of_their_mean_size": 4.1}, "RPBE against r²SCAN+rVV10": {"on_each_member's_sign": {"agree": 3, "disagree": 0}, "on_each_pair's_order": {"agree": 3, "disagree": 0}, "mean_difference": -0.2, "mean_absolute_difference_as_percent_of_the_mean_size": 24.0, "mean_absolute_difference_in_changes_between_members_as_percent_of_their_mean_size": 36.7}}}, {"quantity": "the energy of the whole removal from this site by that reagent, in eV", "methods_and_checks": ["A model of a step in thermal atomic layer etching. Materials and reagents are varied systematically, so this pair needn't be a known or workable etch. Each value is the energy of its equation's right side less the left, so a large positive one is a very unfavourable step. What isn't in square brackets is a gas. Each gas is the one written molecule, though some would condense or form dimers, as those of Al and Ga do strongly. Plane-wave PAW DFT, with no zero-point terms. Learned potentials proposed the structures, r²SCAN+rVV10 converged them, and any other method is a single point on those. RPBE has no dispersion term, so can put a state that dispersion binds, as it does a large adsorbed molecule, far too high. This sort missed our check against the temperatures at which chlorosilanes and TiCl₄ begin to etch fluoride powders, which tests only an order. Over 17 cases, the energy of an atom's whole removal from one flat face in r²SCAN+rVV10 put 28 of 38 like pairs (74%) in the measured order, where the mark was 75% and chance gives 50%. Those cases rest on seven slabs, and no other ligand or sort of surface was tested. With two or more ligands on the atom, one search alone can miss a far lower form. "], "members": [{"member": "1", "note": "[surface] + Al(CH₃)₃ → [vacancy] + GaF₂(CH₃) + AlF(CH₃)₂.", "r²SCAN+rVV10": 1.38, "HSE06-D3(BJ)": 0.9, "rev-vdW-DF2": 0.52, "RPBE": -0.62, "ωB97M-V": 1.17}, {"member": "2", "note": "[surface] + 2 Al(CH₃)₃ → [vacancy] + GaF(CH₃)₂ + 2 AlF(CH₃)₂.", "r²SCAN+rVV10": 0.28, "HSE06-D3(BJ)": -0.18, "rev-vdW-DF2": -0.57, "RPBE": -1.66, "ωB97M-V": 0.05}, {"member": "3", "note": "[surface] + 3 Al(CH₃)₃ → [vacancy] + Ga(CH₃)₃ + 3 AlF(CH₃)₂.", "r²SCAN+rVV10": -0.48, "HSE06-D3(BJ)": -0.94, "rev-vdW-DF2": -1.31, "RPBE": -2.37, "ωB97M-V": -0.74}], "agreement": {"margin": 0.03, "all methods but RPBE": {"on_each_member's_sign": {"agree": 2, "disagree": 1}, "on_each_pair's_order": {"agree": 3, "disagree": 0}}, "all methods": {"on_each_member's_sign": {"agree": 1, "disagree": 2}, "on_each_pair's_order": {"agree": 3, "disagree": 0}}, "HSE06-D3(BJ) against r²SCAN+rVV10": {"on_each_member's_sign": {"agree": 2, "disagree": 1}, "on_each_pair's_order": {"agree": 3, "disagree": 0}, "mean_difference": -0.467, "mean_absolute_difference_as_percent_of_the_mean_size": 65.4, "mean_absolute_difference_in_changes_between_members_as_percent_of_their_mean_size": 1.1}, "rev-vdW-DF2 against r²SCAN+rVV10": {"on_each_member's_sign": {"agree": 2, "disagree": 1}, "on_each_pair's_order": {"agree": 3, "disagree": 0}, "mean_difference": -0.847, "mean_absolute_difference_as_percent_of_the_mean_size": 118.7, "mean_absolute_difference_in_changes_between_members_as_percent_of_their_mean_size": 1.6}, "ωB97M-V against r²SCAN+rVV10": {"on_each_member's_sign": {"agree": 3, "disagree": 0}, "on_each_pair's_order": {"agree": 3, "disagree": 0}, "mean_difference": -0.233, "mean_absolute_difference_as_percent_of_the_mean_size": 32.7, "mean_absolute_difference_in_changes_between_members_as_percent_of_their_mean_size": 2.7}, "RPBE against r²SCAN+rVV10": {"on_each_member's_sign": {"agree": 1, "disagree": 2}, "on_each_pair's_order": {"agree": 3, "disagree": 0}, "mean_difference": -1.94, "mean_absolute_difference_as_percent_of_the_mean_size": 272.4, "mean_absolute_difference_in_changes_between_members_as_percent_of_their_mean_size": 5.9}}}]}